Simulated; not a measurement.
{"formula": "NaICl4", "space_group": "C2/c", "property": "refractive index and optical absorption", "method": {"name": "r²SCAN+rVV10 by independent particles, moved to HSE06's gap, without excitons, local fields, phonons or spin–orbit coupling", "program": "dft", "known_error": "In our tests on 54 crystals with direct gaps over 1.2 eV, it missed the refractive index measured below the gap by 3% on average, while Abbe numbers were about a quarter too high, and absorption near the edge was often only half the measured."}, "notes": ["Local fields would lower the index and the absorption most for light polarised perpendicular to its layers. In our tests on four layered semiconductors, that index less the one within the layers was 0.2 to 0.6 too high, so a large birefringence may be half the real one, and a small one many times too small or of the wrong sign. If p, d or f levels of I form a band edge, spin–orbit coupling mixes them, which can brighten a weak or forbidden transition, though not one that parity forbids.", "The onsets share the error of HSE06's gap. In our tests on 150 semiconductors to which it gave 1 to 4 eV, HSE06 missed the measured gap by 0.3 eV on average, and was up to about 1 eV too narrow in ionic ones.", "Coordinates of k are in the reciprocal axes of the conventional cell.", "The remaining notes are on the crystal's structure and ground state.", "The gap of a halide in r²SCAN+rVV10 is typically 25 to 35% too narrow, by our tests.", "With spin–orbit coupling a gap in r²SCAN+rVV10 is usually too narrow, so it needn't be nearer the real one than the gap without."], "caution": "Some of these results are doubtful; see the notes after them.", "structure": {"cell": {"a": 7.676, "b": 14.011, "c": 7.493, "beta": 118.42}, "sites": [["Na", "4e", 0, 0.0673, 0.25], ["I", "4e", 0, 0.5739, 0.25], ["Cl", "8f", 0.2402, 0.0581, 0.6792], ["Cl", "8f", 0.2519, 0.1963, 0.2116]], "relaxed_in": "r²SCAN+rVV10", "starting_structure": "a calculated one from the Open Quantum Materials Database"}, "values": {"refractive_index_at_long_wavelengths": 2.0, "electronic_permittivity": 3.99, "refractive_index_at_589_nm": 2.1, "refractive_index_at_589_nm_by_polarisation": {"at 17° from c": 1.59, "at 11° from a": 2.31, "along b": 2.32}, "birefringence_at_long_wavelengths": 0.61, "birefringence_at_589_nm": 0.732, "abbe_number": 13, "onset_of_direct_absorption_at_1_per_μm_eV": 3.53, "onset_above_band_gap_eV": 0.15, "onset_of_direct_absorption_at_10_per_μm_eV": 4.29, "direct_absorption_at_589_nm_per_μm": 0, "efficiency_of_an_ideal_solar_cell_0.5_μm_thick_by_direct_absorption_percent": 1.2}, "ground_state": {"method": "r²SCAN+rVV10", "program": "dft", "energy_above_hull_meV_per_atom": 21, "magnetic_order": "none"}, "notes_on_the_results": {"notes": ["Every transition is moved up by 0.86 eV, which makes the least direct gap 3.42 eV, as in HSE06. The band gap in HSE06 is 3.38 eV, and without phonons nothing is absorbed between the two.", "The transition across r²SCAN+rVV10's least direct gap, at a point near k = (0.04, 1, −0.28), is weak: its Kane energy 2|p|²/m is 0.02 eV, as a mean over polarisations. The first transition at that point whose mean Kane energy is 1 eV or more lies 0.89 eV higher.", "The polarisations' onsets lie close together: their spread, from where one reaches 1 per μm to where all do, is 0.06 eV.", "Up to 10 eV, the mean ε₂, smoothed by 0.1 eV, has peaks of 0.35 at 3.8 eV, 15 at 4.5 eV and 6.9 at 5.8 eV.", "Spin–orbit coupling, which is left out, narrows the least direct gap by 0.11 eV, and may move the onsets by as much.", "The remaining notes are on the crystal's structure and ground state.", "The crystal's relaxation moved far from the starting structure.", "Another structure of this formula, one built by analogy with a form of KICl₄, in space group P2_1/c, lies 13 meV per atom below the crystal."]}, "run_times": {"this_property": ["HSE06 single point with band energies (12 atoms, 3×3×3 k-mesh, bands at 7 k-points): 13 s on 16 vCPUs (AMD EPYC).", "r²SCAN+rVV10 single point with independent-particle optics (12 atoms, 48 k-points, 117 bands, k·p interpolation between the k-points): 52 s on 4 vCPUs (Intel Xeon).", "r²SCAN+rVV10 single point with independent-particle optics (12 atoms, 48 k-points, 1 k-point for the optics, 27 empty bands): 44 s on 4 vCPUs (Intel Xeon).", "Together these used 9.9 vCPU-minutes."]}}